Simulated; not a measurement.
{"formula": "Ti4Ni15Sb", "space_group": "P4/mmm", "property": "Mössbauer parameters", "of": {"nucleus": "121Sb"}, "method": {"name": "r²SCAN", "program": "dft", "known_error": "In our tests its isomer shifts missed 16 measured ones by 0.5 mm/s on average, and its quadrupole couplings missed 83 measured ones of various elements, three of them Sb's, by 10% in the median."}, "notes": ["The parameters are for atoms at rest. Velocities are for the γ ray of 37.13 keV. The coupling is eQVzz, for the ground level's tabulated quadrupole moment Q of −543 mb (Stone, IAEA, INDC(NDS)-0833, 2021).", "The isomer shift is against InSb, from the density at the nucleus by a straight line that is fitted to the measured shifts of 16 sites. In our tests that line put InSb itself at +0.47 mm/s, and not at zero. How well it ranks similar crystals hasn't been tested.", "Spin–orbit coupling is left out, which can move the gradients at and beside Sb. In our tests it moved some heavy elements' by next to nothing, and Bi's in Bi₂Se₃ by over half."], "values": {"sites": {"Sb": {"isomer_shift_mm_per_s": 3.11, "quadrupole_coupling_mm_per_s": -1.81, "Vzz_1e21_V_per_m2": 4.14, "asymmetry": 0, "Vzz_axis": "along c"}}}, "structure": {"cell": {"a": 3.599, "c": 17.959}, "sites": [["Ti", "2g", 0, 0, 0.2038], ["Ti", "2g", 0, 0, 0.4011], ["Ni", "1c", 0.5, 0.5, 0], ["Ni", "2e", 0, 0.5, 0.5], ["Ni", "2h", 0.5, 0.5, 0.2043], ["Ni", "2h", 0.5, 0.5, 0.4015], ["Ni", "4i", 0, 0.5, 0.1066], ["Ni", "4i", 0, 0.5, 0.3032], ["Sb", "1a", 0, 0, 0]], "relaxed_in": "r²SCAN", "starting_structure": "a calculated one from the Alexandria database"}, "ground_state": {"method": "r²SCAN", "program": "dft", "energy_above_hull_meV_per_atom": 18, "magnetic_order": "none"}, "notes_on_the_results": {"notes": ["By Löwdin's projections, Sb's valence shell holds 1.61 s and 3.71 p electrons, of which the p orbital along the axis of Vzz holds 1.25 electrons, and the two across it 1.23 each on average. These counts move charge from anions to cations, so they compare only between sites with like neighbours, and to about 0.03 electron. In our tests an imbalance of under 0.2 electron followed the gradient poorly. In a few test crystals an s electron was worth about −19 mm/s of shift, and a p electron +1."]}, "run_times": {"this_property": ["r²SCAN single point with electric field gradients, 2 runs (20 atoms): 19 s (392 k-points) and 33 s (800 k-points) on 16 vCPUs (AMD EPYC).", "r²SCAN single point (20 atoms, 900 k-points): 42 s on 16 vCPUs (AMD EPYC).", "Together these used 25 vCPU-minutes."]}}